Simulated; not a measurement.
{"formula": "Ac3SnN", "space_group": "Pm-3m", "property": "optical response and colour of a metal", "method": {"name": "r²SCAN+rVV10", "program": "dft", "known_error": "In our tests on 21 metals, its reflectance near 633 nm missed the measured one by 4 percentage points in the median, but by 19 to 28 in copper, TiN and AuAl₂, and in an earlier test by 38 in VN."}, "notes": ["The spectrum is that of independent particles, without local fields or spin–orbit coupling. The free electrons' damping isn't calculated, but taken as 0.1 eV. The transitions between bands are smeared by 0.1 eV, and their lifetimes, which would smooth peaks and dips, are left out.", "A reflectance is a flat surface's at normal incidence, and the colour is that of its mirror reflection in daylight. They and ε are means over polarisations. The film is free-standing and has that mean ε, and the sunlight is AM1.5G. The sphere is far smaller than the wavelength, and a value for a range is a mean over photon energy. The dip is the lowest clear local minimum from 390 to 750 nm, and its place is only rough.", "The lowest plasmon is taken as the first energy at which ε₁ rises through zero with an ε₂ under 2, or under 5 if that zero is sharp. The strongest peak of energy loss can lie far higher."], "values": {"unscreened_plasma_energy_of_free_electrons_eV": 4.51, "lowest_plasmon_eV": 6.75, "interband_onset_eV": null, "reflectance_percent": {"450 nm": 47, "550 nm": 45, "633 nm": 51, "650 nm": 50}, "permittivity_at_633_nm": {"ε1": 0.55, "ε2": 18}, "dip_in_reflectance": {"wavelength_nm": 390, "reflectance_percent": 39}, "interband_ε2": {"0.5 eV": 11, "0.75 eV": 17, "1 eV": 25, "1.25 eV": 14, "1.5 eV": 11, "2 eV": 17, "3 eV": 9.8, "5 eV": 5.8}, "colour_CIELAB": {"L*": 75, "a*": 3, "b*": 0, "C*": 3}, "sunlight_absorbed_by_an_opaque_piece_percent": 48, "daylight_through_a_10_nm_film_percent": 30, "absorption_of_a_small_sphere_in_water_um2_per_um3": {"400 to 700 nm": 19, "700 to 1350 nm": 8.3}, "mean_interband_ε2_from_800_to_2500_nm": 17}, "structure": {"cell": {"a": 5.302}, "sites": [["Ac", "3c", 0, 0.5, 0.5], ["Sn", "1a", 0, 0, 0], ["N", "1b", 0.5, 0.5, 0.5]], "relaxed_in": "r²SCAN+rVV10", "starting_structure": "a calculated one from the Alexandria database"}, "ground_state": {"method": "r²SCAN+rVV10", "program": "dft", "energy_above_hull_meV_per_atom": 0, "magnetic_order": "none"}, "notes_on_the_results": {"notes": ["The mean ε₁ first rises through zero at 1.44 eV, but with an ε₂ of 12 that is too damped to count as a plasmon. The lowest zero that is sharp, or has little loss, is the plasmon at 6.75 eV.", "Up to 8 eV, the mean ε₂ of the transitions between bands has local peaks of 25 at 1.0 eV, 18 at 1.9 eV, 12 at 3.4 eV and 5.7 at 7.5 eV. It is already over 1 at 0.3 eV, the lowest energy that is looked at, so no onset is given. A clear window, in which it stays under 1 just above the plasmon, is looked for only where the plasmon lies under 5 eV.", "Between 0.5 and 5 eV, a small sphere of it in water absorbs with its most prominent peak at 3.08 eV, where its cross-section for each volume is 32 μm² per μm³ and ε is −0.30 + 9.1i. By 5 eV that cross-section has risen further, to 84. The sphere's plasmon needs ε₁ near −3.5 and a small ε₂."]}, "run_times": {"this_property": ["r²SCAN+rVV10 single point with independent-particle optics (5 atoms, 500 k-points, 77 empty bands, k·p interpolation between the k-points): 11 min on 4 vCPUs (Intel Xeon)."]}}